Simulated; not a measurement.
{"formula": "Fe4Ni5Pt", "space_group": "C2/m", "property": "electric field gradients and quadrupole couplings", "method": {"name": "r²SCAN", "program": "our DFT code", "known_error": "These runs use our DFT code's usual PAW data, as the ground state did."}, "notes": ["The gradients are for atoms at rest. Vzz is the tensor's principal value of largest size. A coupling is the size of eQVzz/h, for the isotope's tabulated quadrupole moment Q (Stone, IAEA, INDC(NDS)-0833, 2021). A site's number counts its element's sites in the structure's order.", "Spin–orbit coupling is left out, which can move the gradients at and beside Pt. In our tests it moved some heavy elements' by next to nothing, and Bi's in Bi₂Se₃ by over half.", "We haven't compared a gradient at Pt with measurement, so the known error doesn't cover it.", "The gradients are those of the magnetic state, whose order, uneven filling of the orbitals or slight distortion can give a site a gradient or an asymmetry that the structure's symmetry forbids. Where it makes a site's atoms differ, the largest is given. An NQR line leaves out the hyperfine field of that order, which would split it.", "The remaining notes are on the crystal's structure and ground state.", "r²SCAN puts the magnetic metals Cr, Fe and Co too low in energy beside many of their compounds, so one that has been made can seem unstable, most of all where that element is among its competing phases.", "r²SCAN can give a metal moments that are too large, or that the real one lacks, and can choose the wrong order."], "structure": {"cell": {"a": 12.998, "b": 3.577, "c": 5.103, "beta": 101.46}, "sites": [["Fe", "4i", 0.2051, 0, 0.6007], ["Fe", "4i", 0.3954, 0, 0.1856], ["Ni", "2a", 0, 0, 0], ["Ni", "4i", 0.1991, 0, 0.0983], ["Ni", "4i", 0.398, 0, 0.7087], ["Pt", "2c", 0, 0, 0.5]], "relaxed_in": "r²SCAN", "starting_structure": "a calculated one from the Alexandria database"}, "values": {"sites": {"Fe1": {"Vzz_1e21_V_per_m2": 4.04, "asymmetry": 0.22}, "Fe2": {"Vzz_1e21_V_per_m2": -0.91, "asymmetry": 0.52}, "Ni1": {"Vzz_1e21_V_per_m2": -2.08, "asymmetry": 0.02, "isotope": "61Ni", "quadrupole_coupling_size_MHz": 8.16, "highest_NQR_line_MHz": 4.08}, "Ni2": {"Vzz_1e21_V_per_m2": -0.92, "asymmetry": 0.64, "isotope": "61Ni", "quadrupole_coupling_size_MHz": 3.61, "highest_NQR_line_MHz": 1.92}, "Ni3": {"Vzz_1e21_V_per_m2": -0.42, "asymmetry": 0.41, "isotope": "61Ni", "quadrupole_coupling_size_MHz": 1.65, "highest_NQR_line_MHz": 0.85}, "Pt": {"Vzz_1e21_V_per_m2": 3.78, "asymmetry": 0.22, "Vzz_axis": "along b"}}}, "ground_state": {"method": "r²SCAN", "program": "our DFT code", "energy_above_hull_meV_per_atom": 20, "magnetic_order": "ferromagnetic"}, "notes_on_the_results": {"notes": ["By Löwdin's projections in our DFT code, Pt's d orbitals hold 9.08 electrons, and dxy + dx²−y² − (dxz + dyz)/2 − dz² is −0.02, with z along the axis of Vzz. These counts move charge from anions to cations, so they compare only between sites with like neighbours, and to about 0.03 electron. A positive imbalance makes Vzz more positive, but uneven p orbitals, which aren't counted, often outweigh it.", "The gradient at Pt is what is left of large parts that cancel.", "The gradient at Ni1, Ni2 and Ni3 is less sure than the known error says. In our repeats of gradients over 0.3 × 10²¹ V/m² that passed our other checks, our DFT code's and VASP's sizes differed by over a quarter at 17 of 48 sites of Ni, against 4% of the sites of most other elements.", "At Fe1, Fe2, Ni1, Ni2 and Ni3, a coarser mesh of k-points may change the gradient by up to a quarter, or by 0.04 × 10²¹ V/m² where it is small."]}, "run_times": {"this_property": ["Our DFT code, r²SCAN single point with electric field gradients (10 atoms, 3,600 k-points, spin-polarised): 4.6 min on 16 vCPUs (Intel Xeon).", "Our DFT code, r²SCAN single point with electric field gradients on a coarser k-mesh as a check (10 atoms, 1,600 k-points, spin-polarised): 2.5 min on 16 vCPUs (Intel Xeon).", "Our DFT code, r²SCAN single point (10 atoms, 768 k-points, spin-polarised): 96 s on 16 vCPUs (AMD EPYC).", "Together these used 2.3 vCPU-hours."]}}